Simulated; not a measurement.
{"formula": "Rb2CoPt2Se4", "space_group": "C2/m", "property": "refractive index and optical absorption", "method": {"name": "r²SCAN+rVV10 by independent particles, moved to HSE06's gap, without excitons, local fields, phonons or spin–orbit coupling", "program": "dft", "known_error": "We have no test on magnets, and in our tests on 54 other crystals with direct gaps over 1.2 eV, it missed the refractive index measured below the gap by 3% on average."}, "notes": ["HSE06 can open a false gap in a magnetic chalcogenide, pnictide or intermetallic compound of V, Cr, Fe, Co or Ni that is really a metal, or make a real gap far too wide: in one of our tests three times the measured one.", "The onsets share the error of HSE06's gap. In our tests on 44 magnetic insulators of 3d metals, HSE06 missed the measured gap, mostly an edge of absorption, by 0.7 eV on average, and was usually too wide.", "The remaining notes are on the crystal's structure and ground state.", "r²SCAN's large moments can open a gap in a chalcogenide or pnictide of Fe, Co or Ni that is really a metal, as FeSe is, though a real gap may also be over twice as wide.", "r²SCAN+rVV10 can choose the wrong magnetic order, or give one to a crystal that really has none."], "caution": "Some of these results are doubtful; see the notes after them.", "values": {"refractive_index_at_long_wavelengths": 2.61, "electronic_permittivity": 6.83, "refractive_index_at_589_nm": 3.06, "refractive_index_at_589_nm_by_polarisation": {"at 10° from b": 2.77, "at 56° from c": 3.08, "at 26° from a": 3.31}, "birefringence_at_long_wavelengths": 0.164, "birefringence_at_589_nm": 0.542, "abbe_number": null, "onset_of_direct_absorption_at_1_per_μm_eV": 1.89, "onset_above_band_gap_eV": 0.33, "onset_of_direct_absorption_at_10_per_μm_eV": 2.28, "direct_absorption_at_589_nm_per_μm": 2.9, "efficiency_of_an_ideal_solar_cell_0.5_μm_thick_by_direct_absorption_percent": 19.8}, "structure": {"cell": {"a": 6.663, "b": 13.599, "c": 5.996, "beta": 119.73}, "sites": [["Rb", "4g", 0, 0.3506, 0], ["Co", "2a", 0, 0, 0], ["Pt", "2c", 0, 0, 0.5], ["Pt", "2d", 0, 0.5, 0.5], ["Se", "8j", 0.1752, 0.1173, 0.3318]], "relaxed_in": "r²SCAN+rVV10", "starting_structure": "a calculated one, made by putting other elements into a structure from the Materials Project or the Crystallography Open Database and relaxing it with the learned potential PET-OMat"}, "ground_state": {"method": "r²SCAN+rVV10", "program": "dft", "energy_above_hull_meV_per_atom": 48, "magnetic_order": "antiferromagnetic"}, "notes_on_the_results": {"notes": ["Every transition is moved up by 0.94 eV, which makes the least direct gap 1.86 eV, as in HSE06. The band gap in HSE06 is 1.57 eV, and without phonons nothing is absorbed between the two.", "The transition across r²SCAN+rVV10's least direct gap is weak: its Kane energy 2|p|²/m is 0.02 eV, as a mean over polarisations. The first transition at that point whose mean Kane energy is 1 eV or more lies 1.95 eV higher.", "Some polarisation reaches 1 per μm at 1.87 eV, and at 2.13 eV all of them do, a spread of 0.25 eV. The first polarisation lies at 3° from b and the last at 4° from c, 88° apart.", "Up to 9 eV, the mean ε₂, smoothed by 0.1 eV, has peaks of 8.5 at 4.0 eV and 6.4 at 6.2 eV.", "Light of 589 nm lies above the direct gap, so the index there is the real part of a complex one, which we haven't tested and which can change fast with the wavelength. The mean index rises by 0.0273 from 656 to 486 nm, for an Abbe number of 75.8, which doesn't count, since the crystal absorbs at or near those wavelengths.", "Sunlight (AM1.5G) offers 26.7 mA/cm² above the band gap of 1.57 eV, of which a film 500 nm thick on a mirror, with no reflection at its front, absorbs 17.1 by direct transitions. With only the radiative loss of a perfect absorber with that gap, a film's efficiency would be 19.8%. That is as uncertain as the absorption near the edge.", "The shift exceeds the gap that it corrects, so the strength of the absorption near the edge is uncertain. Where that absorption is strong, the index is uncertain too, even at long wavelengths. In a magnet one shift for all transitions is crude, and those within an ion's own shell, which colour many such crystals, are missing. If p, d or f levels of Pt form a band edge, spin–orbit coupling mixes them, which can brighten a weak or forbidden transition, though not one that parity forbids, and can shrink the spread between polarisations.", "The remaining notes are on the crystal's structure and ground state.", "The crystal's relaxation began in space group Fmmm with 9 atoms in the primitive cell, and didn't keep that symmetry."]}, "run_times": {"this_property": ["HSE06 single point with band energies (18 atoms, 18 k-points, bands at 10 k-points, spin-polarised): 5.4 min on 16 vCPUs (Intel Xeon).", "r²SCAN+rVV10 single point with independent-particle optics (18 atoms, 108 k-points, 250 bands, k·p interpolation between the k-points, spin-polarised): 5.7 min on 16 vCPUs (Intel Xeon).", "r²SCAN+rVV10 single point with independent-particle optics (18 atoms, 108 k-points, 1 k-point for the optics, 58 empty bands, spin-polarised): 3.1 min on 16 vCPUs (Intel Xeon).", "Together these used 3.8 vCPU-hours."]}}